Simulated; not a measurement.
{"material": "amorphous Nb₀.₇Si₀.₃O₂.₃₅ on GaN", "family": "amorphous insulators on GaN and silicon carbide", "design": {"channel": "GaN", "host": "Nb", "guest": "Si", "share": 0.3, "nitrogen": 0}, "what": "one periodic stack of amorphous Nb₀.₇Si₀.₃O₂.₃₅ and GaN(0001), with two interfaces", "formula": "Ga120Nb24H18N120O89Si10", "method": "Quenched from the melt with the learned potential PET-MAD, and partly relaxed in r²SCAN with the channel's inner planes held. The barriers use this stack's line-up, HSE06 edges for the channel, and dielectric-dependent PBE0 edges for the vibrating glass. The channel is two mirrored halves, whose backs are capped with hydrogen and face each other across a gap.", "check_against_measurements": {"summary": "Barriers for holes were compared with 18 photoemission values from three groups, mostly of simple oxides on GaN. A change of insulator within one group's values was 0.63 eV off, against 1.03 eV for predicting no change, but among the metal oxides alone it was hardly better than predicting no change. Barriers for electrons failed the same check (1.6 eV off, no better than no change), and oxynitrides, the interface's own dipole and the other properties are unchecked.", "properties": {"barrier for holes": {"bar": "missed, with an error in a change of 0.63 eV, where 0.5 was allowed and predicting no change gives 1.03", "least_change_taken_as_resolved": "0.65 eV"}}, "failed": {"barrier for electrons": "an error in a change of 1.63 eV, against a bar of 0.50 and 1.60 for predicting no change"}}, "known_limit": "Against 12 measured cases on GaN and SiC, ten of this method's conduction edges were within about 0.8 eV, as often high as low. MgO's was about 3 eV too low, and that of an oxide of Al and Ti 1.5 eV too high. So a change in the barrier for electrons between insulators was no better than predicting none.", "caveats": ["By our own rule, a cell is partly crystallised if its cations' strongest Bragg peak is over half a perfect crystal's. Glassy ones have 0.15 to 0.4 of it, and some lie between.", "The hybrid's gaps of these glasses can miss those of real films by about 2 eV either way. Silica's is 9.9 eV against a measured 8.9 (Afanas'ev and Stesmans, 2000), and MgO's barriers on GaN are 2.3 eV for holes and 0.1 for electrons, against a measured 1.2 and 2.8 (Supardan and colleagues, 2019)."], "quench_ps": 13.8, "partly_crystallised": false, "strongest_bragg_peak_of_the_cations": 0.324, "barriers_ev": {"electrons": 1.141, "holes": 1.417}, "r2scan_gap_at_one_k_point_ev": 2.235, "largest_force_left_ev_angstrom": 0.078, "structure_from_learned_potential": {"lattice_angstrom": [[9.567, 5.524, 0.0], [-9.567, 5.524, 0.0], [0.0, 0.0, 52.434]], "sites_fractional": [["Ga", 0.9985, 0.4996, 0.5349], ["Ga", 0.1665, 0.8352, 0.5351], ["Ga", 0.9969, 0.9968, 0.5351], ["Ga", 0.1651, 0.335, 0.5342], ["Ga", 0.3359, 0.667, 0.535], ["Ga", 0.338, 0.1709, 0.5361], ["Ga", 0.5008, 0.5032, 0.5326], ["Ga", 0.6676, 0.8358, 0.5342], ["Ga", 0.4996, 0.9988, 0.5359], ["Ga", 0.6677, 0.3384, 0.5354], ["Ga", 0.8344, 0.667, 0.5352], ["Ga", 0.8354, 0.1683, 0.5353], ["N", 0.1678, 0.6677, 0.5239], ["N", 0.3345, 0.0023, 0.5238], ["N", 0.1668, 0.1658, 0.5244], ["N", 0.332, 0.5002, 0.5222], ["N", 0.5005, 0.8343, 0.5222], ["N", 0.501, 0.3352, 0.522], ["N", 0.6697, 0.6705, 0.5227], ["N", 0.8343, 0.0025, 0.5225], ["N", 0.6667, 0.1684, 0.5245], ["N", 0.8342, 0.5015, 0.5223], ["N", 0.0003, 0.8335, 0.5223], ["N", 0.998, 0.3338, 0.522], ["Ga", 0.1667, 0.6667, 0.486], ["Ga", 0.3337, 0.0005, 0.4861], ["Ga", 0.1669, 0.1662, 0.4862], ["Ga", 0.3329, 0.5002, 0.4852], ["Ga", 0.5001, 0.8336, 0.4855], ["Ga", 0.5002, 0.333, 0.4853], ["Ga", 0.6679, 0.6677, 0.4854], ["Ga", 0.8337, 0.0006, 0.4855], ["Ga", 0.6668, 0.167, 0.4863], ["Ga", 0.8333, 0.5002, 0.4855], ["Ga", 0.9999, 0.8332, 0.4855], ["Ga", 0.9993, 0.3332, 0.4853], ["N", 0.0, 0.5, 0.4734], ["N", 0.1667, 0.8333, 0.4734], ["N", 0.0, 0.0, 0.4734], ["N", 0.1667, 0.3333, 0.4734], ["N", 0.3333, 0.6667, 0.4734], ["N", 0.3333, 0.1667, 0.4734], ["N", 0.5, 0.5, 0.4734], ["N", 0.6667, 0.8333, 0.4734], ["N", 0.5, 0.0, 0.4734], ["N", 0.6667, 0.3333, 0.4734], ["N", 0.8333, 0.6667, 0.4734], ["N", 0.8333, 0.1667, 0.4734], ["Ga", 0.0, 0.5, 0.436], ["Ga", 0.1667, 0.8333, 0.436], ["Ga", 0.0, 0.0, 0.436], ["Ga", 0.1667, 0.3333, 0.436], ["Ga", 0.3333, 0.6667, 0.436], ["Ga", 0.3333, 0.1667, 0.436], ["Ga", 0.5, 0.5, 0.436], ["Ga", 0.6667, 0.8333, 0.436], ["Ga", 0.5, 0.0, 0.436], ["Ga", 0.6667, 0.3333, 0.436], ["Ga", 0.8333, 0.6667, 0.436], ["Ga", 0.8333, 0.1667, 0.436], ["N", 0.1667, 0.6667, 0.4238], ["N", 0.3333, 1.0, 0.4238], ["N", 0.1667, 0.1667, 0.4238], ["N", 0.3333, 0.5, 0.4238], ["N", 0.5, 0.8333, 0.4238], ["N", 0.5, 0.3333, 0.4238], ["N", 0.6667, 0.6667, 0.4238], ["N", 0.8333, 1.0, 0.4238], ["N", 0.6667, 0.1667, 0.4238], ["N", 0.8333, 0.5, 0.4238], ["N", 0.0, 0.8333, 0.4238], ["N", 1.0, 0.3333, 0.4238], ["Ga", 0.1667, 0.6667, 0.3865], ["Ga", 0.3333, 1.0, 0.3865], ["Ga", 0.1667, 0.1667, 0.3865], ["Ga", 0.3333, 0.5, 0.3865], ["Ga", 0.5, 0.8333, 0.3865], ["Ga", 0.5, 0.3333, 0.3865], ["Ga", 0.6667, 0.6667, 0.3865], ["Ga", 0.8333, 1.0, 0.3865], ["Ga", 0.6667, 0.1667, 0.3865], ["Ga", 0.8333, 0.5, 0.3865], ["Ga", 0.0, 0.8333, 0.3865], ["Ga", 1.0, 0.3333, 0.3865], ["N", 0.0, 0.5, 0.3743], ["N", 0.1667, 0.8333, 0.3743], ["N", 0.0, 0.0, 0.3743], ["N", 0.1667, 0.3333, 0.3743], ["N", 0.3333, 0.6667, 0.3743], ["N", 0.3333, 0.1667, 0.3743], ["N", 0.5, 0.5, 0.3743], ["N", 0.6667, 0.8333, 0.3743], ["N", 0.5, 0.0, 0.3743], ["N", 0.6667, 0.3333, 0.3743], ["N", 0.8333, 0.6667, 0.3743], ["N", 0.8333, 0.1667, 0.3743], ["Ga", 0.0, 0.5, 0.337], ["Ga", 0.1667, 0.8333, 0.337], ["Ga", 0.0, 0.0, 0.337], ["Ga", 0.1667, 0.3333, 0.337], ["Ga", 0.3333, 0.6667, 0.337], ["Ga", 0.3333, 0.1667, 0.337], ["Ga", 0.5, 0.5, 0.337], ["Ga", 0.6667, 0.8333, 0.337], ["Ga", 0.5, 0.0, 0.337], ["Ga", 0.6667, 0.3333, 0.337], ["Ga", 0.8333, 0.6667, 0.337], ["Ga", 0.8333, 0.1667, 0.337], ["N", 0.1667, 0.6667, 0.3248], ["N", 0.3333, 1.0, 0.3248], ["N", 0.1667, 0.1667, 0.3248], ["N", 0.3333, 0.5, 0.3248], ["N", 0.5, 0.8333, 0.3248], ["N", 0.5, 0.3333, 0.3248], ["N", 0.6667, 0.6667, 0.3248], ["N", 0.8333, 1.0, 0.3248], ["N", 0.6667, 0.1667, 0.3248], ["N", 0.8333, 0.5, 0.3248], ["N", 0.0, 0.8333, 0.3248], ["N", 1.0, 0.3333, 0.3248], ["H", 0.3333, 1.0, 0.3053], ["H", 0.1667, 0.1667, 0.3053], ["H", 0.3333, 0.5, 0.3053], ["H", 0.5, 0.8333, 0.3053], ["H", 0.6667, 0.6667, 0.3053], ["H", 0.6667, 0.1667, 0.3053], ["H", 0.8333, 0.5, 0.3053], ["H", 0.0, 0.8333, 0.3053], ["H", 1.0, 0.3333, 0.3053], ["Ga", 0.9974, 0.5084, 0.0029], ["Ga", 0.1661, 0.836, 0.0001], ["Ga", 0.9981, 0.0017, 0.0001], ["Ga", 0.1609, 0.3382, 0.0003], ["Ga", 0.3302, 0.6671, 0.9983], ["Ga", 0.3323, 0.1726, 0.001], ["Ga", 0.498, 0.506, 0.9984], ["Ga", 0.6693, 0.835, 0.0], ["Ga", 0.4998, 0.0038, 0.0028], ["Ga", 0.6675, 0.3344, 0.9992], ["Ga", 0.8313, 0.6677, 0.0004], ["Ga", 0.8328, 0.1715, 0.002], ["N", 0.1712, 0.6735, 0.0128], ["N", 0.3306, 0.0041, 0.0133], ["N", 0.1633, 0.1712, 0.0115], ["N", 0.3309, 0.5022, 0.0118], ["N", 0.4991, 0.8326, 0.0109], ["N", 0.5015, 0.34, 0.0108], ["N", 0.665, 0.6672, 0.0124], ["N", 0.8324, 0.0025, 0.0125], ["N", 0.6649, 0.1696, 0.0136], ["N", 0.8282, 0.5019, 0.0132], ["N", 0.9993, 0.835, 0.0121], ["N", 0.9983, 0.3404, 0.0137], ["Ga", 0.1685, 0.6682, 0.0498], ["Ga", 0.3324, 0.0003, 0.05], ["Ga", 0.166, 0.1673, 0.0493], ["Ga", 0.3334, 0.5006, 0.049], ["Ga", 0.4996, 0.8322, 0.0491], ["Ga", 0.5011, 0.3351, 0.0488], ["Ga", 0.6662, 0.6661, 0.0494], ["Ga", 0.833, 0.9999, 0.0496], ["Ga", 0.6668, 0.1678, 0.0501], ["Ga", 0.8321, 0.5, 0.0499], ["Ga", 0.0001, 0.8333, 0.0494], ["Ga", 0.0002, 0.3342, 0.0502], ["N", 0.0, 0.5, 0.0617], ["N", 0.1667, 0.8333, 0.0617], ["N", 0.0, 0.0, 0.0617], ["N", 0.1667, 0.3333, 0.0617], ["N", 0.3333, 0.6667, 0.0617], ["N", 0.3333, 0.1667, 0.0617], ["N", 0.5, 0.5, 0.0617], ["N", 0.6667, 0.8333, 0.0617], ["N", 0.5, 0.0, 0.0617], ["N", 0.6667, 0.3333, 0.0617], ["N", 0.8333, 0.6667, 0.0617], ["N", 0.8333, 0.1667, 0.0617], ["Ga", 0.0, 0.5, 0.0991], ["Ga", 0.1667, 0.8333, 0.0991], ["Ga", 0.0, 0.0, 0.0991], ["Ga", 0.1667, 0.3333, 0.0991], ["Ga", 0.3333, 0.6667, 0.0991], ["Ga", 0.3333, 0.1667, 0.0991], ["Ga", 0.5, 0.5, 0.0991], ["Ga", 0.6667, 0.8333, 0.0991], ["Ga", 0.5, 0.0, 0.0991], ["Ga", 0.6667, 0.3333, 0.0991], ["Ga", 0.8333, 0.6667, 0.0991], ["Ga", 0.8333, 0.1667, 0.0991], ["N", 0.1667, 0.6667, 0.1113], ["N", 0.3333, 1.0, 0.1113], ["N", 0.1667, 0.1667, 0.1113], ["N", 0.3333, 0.5, 0.1113], ["N", 0.5, 0.8333, 0.1113], ["N", 0.5, 0.3333, 0.1113], ["N", 0.6667, 0.6667, 0.1113], ["N", 0.8333, 1.0, 0.1113], ["N", 0.6667, 0.1667, 0.1113], ["N", 0.8333, 0.5, 0.1113], ["N", 0.0, 0.8333, 0.1113], ["N", 1.0, 0.3333, 0.1113], ["Ga", 0.1667, 0.6667, 0.1486], ["Ga", 0.3333, 1.0, 0.1486], ["Ga", 0.1667, 0.1667, 0.1486], ["Ga", 0.3333, 0.5, 0.1486], ["Ga", 0.5, 0.8333, 0.1486], ["Ga", 0.5, 0.3333, 0.1486], ["Ga", 0.6667, 0.6667, 0.1486], ["Ga", 0.8333, 1.0, 0.1486], ["Ga", 0.6667, 0.1667, 0.1486], ["Ga", 0.8333, 0.5, 0.1486], ["Ga", 0.0, 0.8333, 0.1486], ["Ga", 1.0, 0.3333, 0.1486], ["N", 0.0, 0.5, 0.1608], ["N", 0.1667, 0.8333, 0.1608], ["N", 0.0, 0.0, 0.1608], ["N", 0.1667, 0.3333, 0.1608], ["N", 0.3333, 0.6667, 0.1608], ["N", 0.3333, 0.1667, 0.1608], ["N", 0.5, 0.5, 0.1608], ["N", 0.6667, 0.8333, 0.1608], ["N", 0.5, 0.0, 0.1608], ["N", 0.6667, 0.3333, 0.1608], ["N", 0.8333, 0.6667, 0.1608], ["N", 0.8333, 0.1667, 0.1608], ["Ga", 0.0, 0.5, 0.1981], ["Ga", 0.1667, 0.8333, 0.1981], ["Ga", 0.0, 0.0, 0.1981], ["Ga", 0.1667, 0.3333, 0.1981], ["Ga", 0.3333, 0.6667, 0.1981], ["Ga", 0.3333, 0.1667, 0.1981], ["Ga", 0.5, 0.5, 0.1981], ["Ga", 0.6667, 0.8333, 0.1981], ["Ga", 0.5, 0.0, 0.1981], ["Ga", 0.6667, 0.3333, 0.1981], ["Ga", 0.8333, 0.6667, 0.1981], ["Ga", 0.8333, 0.1667, 0.1981], ["N", 0.1667, 0.6667, 0.2103], ["N", 0.3333, 1.0, 0.2103], ["N", 0.1667, 0.1667, 0.2103], ["N", 0.3333, 0.5, 0.2103], ["N", 0.5, 0.8333, 0.2103], ["N", 0.5, 0.3333, 0.2103], ["N", 0.6667, 0.6667, 0.2103], ["N", 0.8333, 1.0, 0.2103], ["N", 0.6667, 0.1667, 0.2103], ["N", 0.8333, 0.5, 0.2103], ["N", 0.0, 0.8333, 0.2103], ["N", 1.0, 0.3333, 0.2103], ["H", 0.3333, 1.0, 0.2298], ["H", 0.1667, 0.1667, 0.2298], ["H", 0.3333, 0.5, 0.2298], ["H", 0.5, 0.8333, 0.2298], ["H", 0.6667, 0.6667, 0.2298], ["H", 0.6667, 0.1667, 0.2298], ["H", 0.8333, 0.5, 0.2298], ["H", 0.0, 0.8333, 0.2298], ["H", 1.0, 0.3333, 0.2298], ["O", 0.7602, 0.9161, 0.8497], ["O", 0.0457, 0.9779, 0.745], ["Si", 0.4164, 0.5441, 0.877], ["O", 0.1532, 0.7533, 0.6565], ["O", 0.8197, 0.0323, 0.752], ["O", 0.4913, 0.9678, 0.5707], ["Nb", 0.1167, 0.3872, 0.8524], ["O", 0.9712, 0.9796, 0.9652], ["O", 0.1254, 0.9886, 0.6138], ["O", 0.5231, 0.783, 0.6622], ["Si", 0.8161, 0.6806, 0.8004], ["O", 0.1496, 0.4458, 0.6151], ["O", 0.1147, 0.5027, 0.8257], ["O", 0.3958, 0.0543, 0.9163], ["Nb", 0.818, 0.4954, 0.5956], ["Si", 0.4944, 0.105, 0.8412], ["Nb", 0.0705, 0.6524, 0.8303], ["Nb", 0.3274, 0.764, 0.6529], ["O", 0.1335, 0.3672, 0.9662], ["O", 0.8579, 0.1645, 0.5711], ["O", 0.3511, 0.3622, 0.6126], ["O", 0.6681, 0.6886, 0.9227], ["O", 0.531, 0.0024, 0.7425], ["O", 0.8393, 0.1922, 0.9681], ["O", 0.4554, 0.5029, 0.6549], ["O", 0.4458, 0.2079, 0.7502], ["Nb", 0.0426, 0.0568, 0.6374], ["O", 0.7319, 0.7, 0.8241], ["Si", 0.6959, 0.7462, 0.8512], ["O", 0.1445, 0.844, 0.5702], ["O", 0.8278, 0.7663, 0.7752], ["O", 0.9279, 0.9779, 0.6662], ["O", 0.7636, 0.5262, 0.9119], ["O", 0.7966, 0.9791, 0.921], ["Nb", 0.4857, 0.3727, 0.5889], ["O", 0.8522, 0.6635, 0.5701], ["O", 0.527, 0.4864, 0.8872], ["O", 0.8639, 0.3718, 0.6108], ["O", 0.2689, 0.9881, 0.7122], ["O", 0.6502, 0.4586, 0.6126], ["O", 0.5024, 0.5089, 0.5678], ["Nb", 0.8671, 0.8919, 0.7458], ["O", 0.4212, 0.6023, 0.9085], ["O", 0.7009, 0.3381, 0.9647], ["Nb", 0.4879, 0.8274, 0.5906], ["Nb", 0.4949, 0.6718, 0.9404], ["O", 0.6665, 0.9794, 0.6108], ["O", 0.2811, 0.9265, 0.7727], ["O", 0.3328, 0.1676, 0.9655], ["O", 0.3697, 0.816, 0.6187], ["Si", 0.7806, 0.2674, 0.9498], ["O", 0.9445, 0.7903, 0.9248], ["O", 0.4809, 0.537, 0.964], ["O", 0.9785, 0.1593, 0.6124], ["Si", 0.8727, 0.833, 0.6833], ["O", 0.8333, 0.6705, 0.9649], ["O", 0.9762, 0.2073, 0.8408], ["O", 0.3815, 0.9159, 0.6751], ["O", 0.9703, 0.4718, 0.5699], ["Nb", 0.5911, 0.6838, 0.6467], ["O", 0.0071, 0.8153, 0.6889], ["O", 0.4884, 0.9017, 0.7923], ["O", 0.7665, 0.7066, 0.8752], ["O", 0.0165, 0.5713, 0.9692], ["Nb", 0.1711, 0.6337, 0.8907], ["O", 0.6668, 0.3729, 0.57], ["Nb", 0.9052, 0.6054, 0.9376], ["Si", 0.429, 0.9794, 0.8926], ["O", 0.5346, 0.8615, 0.9346], ["O", 0.4056, 0.0449, 0.867], ["O", 0.4887, 0.0242, 0.9682], ["O", 0.0259, 0.4282, 0.876], ["O", 0.9558, 0.9543, 0.5698], ["O", 0.6882, 0.149, 0.9291], ["O", 0.8705, 0.8961, 0.6169], ["Nb", 0.3757, 0.0353, 0.7429], ["O", 0.7568, 0.7151, 0.6646], ["O", 0.1904, 0.8679, 0.9649], ["O", 0.1444, 0.2507, 0.6521], ["O", 0.8079, 0.8349, 0.7108], ["O", 0.2856, 0.3917, 0.8646], ["O", 0.2416, 0.7797, 0.8155], ["Nb", 0.2671, 0.4214, 0.6392], ["O", 0.5292, 0.6652, 0.8569], ["O", 0.9498, 0.6714, 0.6119], ["O", 0.9727, 0.7225, 0.8114], ["O", 0.5738, 0.2751, 0.8393], ["Nb", 0.3448, 0.0225, 0.9512], ["O", 0.5817, 0.9911, 0.8925], ["Si", 0.6794, 0.5967, 0.8982], ["O", 0.3772, 0.2078, 0.5707], ["Nb", 0.0084, 0.3423, 0.5914], ["O", 0.0819, 0.6554, 0.9231], ["O", 0.1733, 0.4942, 0.9154], ["O", 0.3953, 0.0478, 0.8167], ["Nb", 0.7824, 0.0718, 0.8298], ["O", 0.1388, 0.3508, 0.5682], ["O", 0.7411, 0.5105, 0.795], ["Nb", 0.2004, 0.9156, 0.6789], ["Si", 0.6578, 0.9974, 0.9197], ["O", 0.3673, 0.6819, 0.5698], ["O", 0.1942, 0.0479, 0.6596], ["O", 0.6809, 0.8095, 0.965], ["Nb", 0.1191, 0.4998, 0.9478], ["O", 0.8733, 0.4942, 0.8392], ["O", 0.5468, 0.6995, 0.6134], ["O", 0.3112, 0.649, 0.9615], ["O", 0.9083, 0.4011, 0.9348], ["Nb", 0.8415, 0.8615, 0.942], ["Nb", 0.6281, 0.942, 0.7652], ["Nb", 0.0085, 0.8344, 0.5913], ["O", 0.5962, 0.7802, 0.7554], ["Nb", 0.8147, 0.9958, 0.5936], ["O", 0.7882, 0.2524, 0.8093], ["Nb", 0.7346, 0.3756, 0.8185], ["Si", 0.3525, 0.9125, 0.7985], ["O", 0.6696, 0.8595, 0.5695], ["O", 0.6153, 0.0613, 0.8416], ["O", 0.7567, 0.9943, 0.7995], ["O", 0.2918, 0.6028, 0.8703], ["O", 0.3128, 0.8171, 0.8966], ["O", 0.0915, 0.7004, 0.8644], ["O", 0.26, 0.569, 0.6582]]}, "structure_after_r2scan": {"lattice_angstrom": [[9.567, 5.524, 0.0], [-9.567, 5.524, 0.0], [0.0, 0.0, 52.434]], "sites_fractional": [["Ga", 0.999, 0.4968, 0.5352], ["Ga", 0.1676, 0.8333, 0.5348], ["Ga", 0.9977, 0.9943, 0.535], ["Ga", 0.1659, 0.3332, 0.5341], ["Ga", 0.3368, 0.6651, 0.535], ["Ga", 0.3394, 0.1689, 0.5359], ["Ga", 0.5016, 0.5008, 0.5327], ["Ga", 0.6685, 0.8338, 0.5341], ["Ga", 0.5007, 0.9964, 0.5363], ["Ga", 0.6688, 0.3361, 0.5352], ["Ga", 0.8356, 0.6648, 0.5352], ["Ga", 0.8365, 0.1658, 0.5355], ["N", 0.1682, 0.6653, 0.5239], ["N", 0.336, 0.0003, 0.5237], ["N", 0.1679, 0.164, 0.5243], ["N", 0.3332, 0.4984, 0.5222], ["N", 0.5015, 0.8325, 0.5222], ["N", 0.5025, 0.3337, 0.5219], ["N", 0.6706, 0.6682, 0.5228], ["N", 0.8353, 0.0006, 0.5224], ["N", 0.6678, 0.166, 0.5245], ["N", 0.8354, 0.4997, 0.5224], ["N", 0.0011, 0.8313, 0.5222], ["N", 0.9985, 0.3316, 0.522], ["Ga", 0.1667, 0.6663, 0.4861], ["Ga", 0.3341, 0.0003, 0.4861], ["Ga", 0.167, 0.1661, 0.4862], ["Ga", 0.3331, 0.5, 0.4853], ["Ga", 0.5002, 0.8335, 0.4855], ["Ga", 0.5004, 0.333, 0.4853], ["Ga", 0.668, 0.6674, 0.4855], ["Ga", 0.8338, 0.0005, 0.4855], ["Ga", 0.6668, 0.1665, 0.4864], ["Ga", 0.8336, 0.5001, 0.4856], ["Ga", 0.9999, 0.8329, 0.4855], ["Ga", 0.9992, 0.3331, 0.4854], ["N", 0.0, 0.5, 0.4734], ["N", 0.1667, 0.8333, 0.4734], ["N", 0.0, 0.0, 0.4734], ["N", 0.1667, 0.3333, 0.4734], ["N", 0.3333, 0.6667, 0.4734], ["N", 0.3333, 0.1667, 0.4734], ["N", 0.5, 0.5, 0.4734], ["N", 0.6667, 0.8333, 0.4734], ["N", 0.5, 0.0, 0.4734], ["N", 0.6667, 0.3333, 0.4734], ["N", 0.8333, 0.6667, 0.4734], ["N", 0.8333, 0.1667, 0.4734], ["Ga", 0.0, 0.5, 0.436], ["Ga", 0.1667, 0.8333, 0.436], ["Ga", 0.0, 0.0, 0.436], ["Ga", 0.1667, 0.3333, 0.436], ["Ga", 0.3333, 0.6667, 0.436], ["Ga", 0.3333, 0.1667, 0.436], ["Ga", 0.5, 0.5, 0.436], ["Ga", 0.6667, 0.8333, 0.436], ["Ga", 0.5, 0.0, 0.436], ["Ga", 0.6667, 0.3333, 0.436], ["Ga", 0.8333, 0.6667, 0.436], ["Ga", 0.8333, 0.1667, 0.436], ["N", 0.1667, 0.6667, 0.4238], ["N", 0.3333, 1.0, 0.4238], ["N", 0.1667, 0.1667, 0.4238], ["N", 0.3333, 0.5, 0.4238], ["N", 0.5, 0.8333, 0.4238], ["N", 0.5, 0.3333, 0.4238], ["N", 0.6667, 0.6667, 0.4238], ["N", 0.8333, 1.0, 0.4238], ["N", 0.6667, 0.1667, 0.4238], ["N", 0.8333, 0.5, 0.4238], ["N", 0.0, 0.8333, 0.4238], ["N", 1.0, 0.3333, 0.4238], ["Ga", 0.1667, 0.6667, 0.3865], ["Ga", 0.3333, 1.0, 0.3865], ["Ga", 0.1667, 0.1667, 0.3865], ["Ga", 0.3333, 0.5, 0.3865], ["Ga", 0.5, 0.8333, 0.3865], ["Ga", 0.5, 0.3333, 0.3865], ["Ga", 0.6667, 0.6667, 0.3865], ["Ga", 0.8333, 1.0, 0.3865], ["Ga", 0.6667, 0.1667, 0.3865], ["Ga", 0.8333, 0.5, 0.3865], ["Ga", 0.0, 0.8333, 0.3865], ["Ga", 1.0, 0.3333, 0.3865], ["N", 0.0, 0.5, 0.3743], ["N", 0.1667, 0.8333, 0.3743], ["N", 0.0, 0.0, 0.3743], ["N", 0.1667, 0.3333, 0.3743], ["N", 0.3333, 0.6667, 0.3743], ["N", 0.3333, 0.1667, 0.3743], ["N", 0.5, 0.5, 0.3743], ["N", 0.6667, 0.8333, 0.3743], ["N", 0.5, 0.0, 0.3743], ["N", 0.6667, 0.3333, 0.3743], ["N", 0.8333, 0.6667, 0.3743], ["N", 0.8333, 0.1667, 0.3743], ["Ga", 0.0, 0.5, 0.337], ["Ga", 0.1667, 0.8333, 0.337], ["Ga", 0.0, 0.0, 0.337], ["Ga", 0.1667, 0.3333, 0.337], ["Ga", 0.3333, 0.6667, 0.337], ["Ga", 0.3333, 0.1667, 0.337], ["Ga", 0.5, 0.5, 0.337], ["Ga", 0.6667, 0.8333, 0.337], ["Ga", 0.5, 0.0, 0.337], ["Ga", 0.6667, 0.3333, 0.337], ["Ga", 0.8333, 0.6667, 0.337], ["Ga", 0.8333, 0.1667, 0.337], ["N", 0.1667, 0.6667, 0.3248], ["N", 0.3333, 1.0, 0.3248], ["N", 0.1667, 0.1667, 0.3248], ["N", 0.3333, 0.5, 0.3248], ["N", 0.5, 0.8333, 0.3248], ["N", 0.5, 0.3333, 0.3248], ["N", 0.6667, 0.6667, 0.3248], ["N", 0.8333, 1.0, 0.3248], ["N", 0.6667, 0.1667, 0.3248], ["N", 0.8333, 0.5, 0.3248], ["N", 0.0, 0.8333, 0.3248], ["N", 1.0, 0.3333, 0.3248], ["H", 0.3333, 1.0, 0.3053], ["H", 0.1667, 0.1667, 0.3053], ["H", 0.3333, 0.5, 0.3053], ["H", 0.5, 0.8333, 0.3053], ["H", 0.6667, 0.6667, 0.3053], ["H", 0.6667, 0.1667, 0.3053], ["H", 0.8333, 0.5, 0.3053], ["H", 0.0, 0.8333, 0.3053], ["H", 1.0, 0.3333, 0.3053], ["Ga", 0.9975, 0.5062, 0.0027], ["Ga", 0.1664, 0.8342, 0.0001], ["Ga", 0.9978, 0.9989, 0.9998], ["Ga", 0.161, 0.335, 0.0004], ["Ga", 0.3294, 0.6635, 0.9979], ["Ga", 0.3327, 0.1701, 0.0004], ["Ga", 0.4981, 0.503, 0.9985], ["Ga", 0.6689, 0.8318, 0.9996], ["Ga", 0.5, 0.0014, 0.0025], ["Ga", 0.6682, 0.3315, 0.9989], ["Ga", 0.8312, 0.6654, 0.0003], ["Ga", 0.8325, 0.1682, 0.0021], ["N", 0.1712, 0.6713, 0.0126], ["N", 0.3313, 0.0023, 0.0131], ["N", 0.1636, 0.1681, 0.0113], ["N", 0.3308, 0.4998, 0.0118], ["N", 0.4989, 0.8298, 0.0106], ["N", 0.5021, 0.3372, 0.0106], ["N", 0.6652, 0.6649, 0.0124], ["N", 0.8321, 0.9992, 0.0124], ["N", 0.6649, 0.1672, 0.0136], ["N", 0.8286, 0.4998, 0.013], ["N", 0.9994, 0.8328, 0.012], ["N", 0.9982, 0.3381, 0.0135], ["Ga", 0.1685, 0.668, 0.0496], ["Ga", 0.3325, 0.0002, 0.0498], ["Ga", 0.1661, 0.1669, 0.0492], ["Ga", 0.3333, 0.5004, 0.049], ["Ga", 0.4996, 0.8318, 0.0489], ["Ga", 0.5011, 0.3346, 0.0487], ["Ga", 0.6663, 0.666, 0.0493], ["Ga", 0.8329, 0.9994, 0.0495], ["Ga", 0.6666, 0.1675, 0.0501], ["Ga", 0.832, 0.4998, 0.0498], ["Ga", 1.0, 0.833, 0.0493], ["Ga", 0.0001, 0.3341, 0.0501], ["N", 0.0, 0.5, 0.0617], ["N", 0.1667, 0.8333, 0.0617], ["N", 0.0, 0.0, 0.0617], ["N", 0.1667, 0.3333, 0.0617], ["N", 0.3333, 0.6667, 0.0617], ["N", 0.3333, 0.1667, 0.0617], ["N", 0.5, 0.5, 0.0617], ["N", 0.6667, 0.8333, 0.0617], ["N", 0.5, 0.0, 0.0617], ["N", 0.6667, 0.3333, 0.0617], ["N", 0.8333, 0.6667, 0.0617], ["N", 0.8333, 0.1667, 0.0617], ["Ga", 0.0, 0.5, 0.0991], ["Ga", 0.1667, 0.8333, 0.0991], ["Ga", 0.0, 0.0, 0.0991], ["Ga", 0.1667, 0.3333, 0.0991], ["Ga", 0.3333, 0.6667, 0.0991], ["Ga", 0.3333, 0.1667, 0.0991], ["Ga", 0.5, 0.5, 0.0991], ["Ga", 0.6667, 0.8333, 0.0991], ["Ga", 0.5, 0.0, 0.0991], ["Ga", 0.6667, 0.3333, 0.0991], ["Ga", 0.8333, 0.6667, 0.0991], ["Ga", 0.8333, 0.1667, 0.0991], ["N", 0.1667, 0.6667, 0.1113], ["N", 0.3333, 1.0, 0.1113], ["N", 0.1667, 0.1667, 0.1113], ["N", 0.3333, 0.5, 0.1113], ["N", 0.5, 0.8333, 0.1113], ["N", 0.5, 0.3333, 0.1113], ["N", 0.6667, 0.6667, 0.1113], ["N", 0.8333, 1.0, 0.1113], ["N", 0.6667, 0.1667, 0.1113], ["N", 0.8333, 0.5, 0.1113], ["N", 0.0, 0.8333, 0.1113], ["N", 1.0, 0.3333, 0.1113], ["Ga", 0.1667, 0.6667, 0.1486], ["Ga", 0.3333, 1.0, 0.1486], ["Ga", 0.1667, 0.1667, 0.1486], ["Ga", 0.3333, 0.5, 0.1486], ["Ga", 0.5, 0.8333, 0.1486], ["Ga", 0.5, 0.3333, 0.1486], ["Ga", 0.6667, 0.6667, 0.1486], ["Ga", 0.8333, 1.0, 0.1486], ["Ga", 0.6667, 0.1667, 0.1486], ["Ga", 0.8333, 0.5, 0.1486], ["Ga", 0.0, 0.8333, 0.1486], ["Ga", 1.0, 0.3333, 0.1486], ["N", 0.0, 0.5, 0.1608], ["N", 0.1667, 0.8333, 0.1608], ["N", 0.0, 0.0, 0.1608], ["N", 0.1667, 0.3333, 0.1608], ["N", 0.3333, 0.6667, 0.1608], ["N", 0.3333, 0.1667, 0.1608], ["N", 0.5, 0.5, 0.1608], ["N", 0.6667, 0.8333, 0.1608], ["N", 0.5, 0.0, 0.1608], ["N", 0.6667, 0.3333, 0.1608], ["N", 0.8333, 0.6667, 0.1608], ["N", 0.8333, 0.1667, 0.1608], ["Ga", 0.0, 0.5, 0.1981], ["Ga", 0.1667, 0.8333, 0.1981], ["Ga", 0.0, 0.0, 0.1981], ["Ga", 0.1667, 0.3333, 0.1981], ["Ga", 0.3333, 0.6667, 0.1981], ["Ga", 0.3333, 0.1667, 0.1981], ["Ga", 0.5, 0.5, 0.1981], ["Ga", 0.6667, 0.8333, 0.1981], ["Ga", 0.5, 0.0, 0.1981], ["Ga", 0.6667, 0.3333, 0.1981], ["Ga", 0.8333, 0.6667, 0.1981], ["Ga", 0.8333, 0.1667, 0.1981], ["N", 0.1667, 0.6667, 0.2103], ["N", 0.3333, 1.0, 0.2103], ["N", 0.1667, 0.1667, 0.2103], ["N", 0.3333, 0.5, 0.2103], ["N", 0.5, 0.8333, 0.2103], ["N", 0.5, 0.3333, 0.2103], ["N", 0.6667, 0.6667, 0.2103], ["N", 0.8333, 1.0, 0.2103], ["N", 0.6667, 0.1667, 0.2103], ["N", 0.8333, 0.5, 0.2103], ["N", 0.0, 0.8333, 0.2103], ["N", 1.0, 0.3333, 0.2103], ["H", 0.3333, 1.0, 0.2298], ["H", 0.1667, 0.1667, 0.2298], ["H", 0.3333, 0.5, 0.2298], ["H", 0.5, 0.8333, 0.2298], ["H", 0.6667, 0.6667, 0.2298], ["H", 0.6667, 0.1667, 0.2298], ["H", 0.8333, 0.5, 0.2298], ["H", 0.0, 0.8333, 0.2298], ["H", 1.0, 0.3333, 0.2298], ["O", 0.7565, 0.8872, 0.849], ["O", 0.0402, 0.9491, 0.7448], ["Si", 0.4143, 0.5233, 0.8774], ["O", 0.1603, 0.7334, 0.6577], ["O", 0.8222, 0.0118, 0.7521], ["O", 0.4957, 0.9621, 0.5708], ["Nb", 0.1147, 0.3626, 0.8527], ["O", 0.9711, 0.9723, 0.965], ["O", 0.1319, 0.9861, 0.613], ["O", 0.5326, 0.7704, 0.6612], ["Si", 0.8117, 0.6504, 0.7994], ["O", 0.1538, 0.4351, 0.6154], ["O", 0.1177, 0.4779, 0.8258], ["O", 0.3891, 0.034, 0.9157], ["Nb", 0.8241, 0.49, 0.5955], ["Si", 0.4941, 0.0801, 0.8406], ["Nb", 0.0672, 0.6234, 0.8292], ["Nb", 0.3393, 0.754, 0.6531], ["O", 0.1314, 0.3535, 0.966], ["O", 0.8604, 0.1577, 0.5711], ["O", 0.3536, 0.3525, 0.612], ["O", 0.6678, 0.6777, 0.9225], ["O", 0.5357, 0.9918, 0.7435], ["O", 0.8329, 0.1771, 0.9681], ["O", 0.4633, 0.4914, 0.6536], ["O", 0.4348, 0.1859, 0.751], ["Nb", 0.0476, 0.0463, 0.6375], ["O", 0.7317, 0.671, 0.8238], ["Si", 0.6934, 0.718, 0.8506], ["O", 0.1471, 0.8405, 0.5698], ["O", 0.8193, 0.7362, 0.7745], ["O", 0.9319, 0.9621, 0.6661], ["O", 0.7633, 0.5121, 0.9129], ["O", 0.7944, 0.9672, 0.921], ["Nb", 0.4915, 0.3665, 0.5887], ["O", 0.8552, 0.6592, 0.5701], ["O", 0.5239, 0.4675, 0.889], ["O", 0.8674, 0.364, 0.6108], ["O", 0.2704, 0.9662, 0.7123], ["O", 0.657, 0.4573, 0.6121], ["O", 0.5055, 0.5018, 0.5678], ["Nb", 0.8615, 0.8661, 0.7455], ["O", 0.4196, 0.5898, 0.9084], ["O", 0.7028, 0.3306, 0.9645], ["Nb", 0.4921, 0.8202, 0.5905], ["Nb", 0.4943, 0.6609, 0.9402], ["O", 0.6709, 0.9713, 0.6108], ["O", 0.2803, 0.8991, 0.7723], ["O", 0.3337, 0.1621, 0.9649], ["O", 0.3738, 0.8056, 0.6187], ["Si", 0.7787, 0.2558, 0.9497], ["O", 0.9439, 0.7797, 0.9247], ["O", 0.4802, 0.5275, 0.964], ["O", 0.9814, 0.1507, 0.6121], ["Si", 0.8755, 0.8154, 0.6828], ["O", 0.8339, 0.6642, 0.9648], ["O", 0.9704, 0.1844, 0.8408], ["O", 0.3899, 0.9067, 0.6746], ["O", 0.9725, 0.466, 0.5701], ["Nb", 0.5992, 0.671, 0.6452], ["O", 0.0088, 0.7963, 0.6883], ["O", 0.4865, 0.8706, 0.7919], ["O", 0.7638, 0.6817, 0.875], ["O", 0.0161, 0.5627, 0.9686], ["Nb", 0.1683, 0.6128, 0.8898], ["O", 0.6716, 0.3677, 0.5699], ["Nb", 0.9085, 0.5975, 0.9378], ["Si", 0.4248, 0.9598, 0.8923], ["O", 0.5325, 0.8502, 0.935], ["O", 0.4029, 0.0234, 0.8662], ["O", 0.4886, 0.0179, 0.9678], ["O", 0.0237, 0.4069, 0.8759], ["O", 0.9584, 0.9488, 0.5694], ["O", 0.6857, 0.1383, 0.9288], ["O", 0.8751, 0.8863, 0.6165], ["Nb", 0.3746, 0.015, 0.7433], ["O", 0.7626, 0.6996, 0.6635], ["O", 0.1902, 0.8609, 0.9648], ["O", 0.1497, 0.237, 0.6519], ["O", 0.8081, 0.8157, 0.7101], ["O", 0.283, 0.3694, 0.8658], ["O", 0.2391, 0.753, 0.815], ["Nb", 0.2731, 0.4102, 0.6391], ["O", 0.5263, 0.6363, 0.8562], ["O", 0.9564, 0.6657, 0.6117], ["O", 0.9698, 0.6908, 0.8093], ["O", 0.5715, 0.2499, 0.8384], ["Nb", 0.344, 0.0152, 0.9509], ["O", 0.5795, 0.9757, 0.8926], ["Si", 0.6778, 0.5801, 0.899], ["O", 0.3832, 0.203, 0.5701], ["Nb", 0.0111, 0.3336, 0.5919], ["O", 0.0799, 0.6404, 0.922], ["O", 0.1715, 0.4765, 0.9155], ["O", 0.3973, 0.0212, 0.8158], ["Nb", 0.78, 0.0443, 0.8296], ["O", 0.1406, 0.3461, 0.5682], ["O", 0.7342, 0.4807, 0.7936], ["Nb", 0.2028, 0.8965, 0.679], ["Si", 0.6555, 0.9854, 0.9199], ["O", 0.3696, 0.6769, 0.5695], ["O", 0.1932, 0.0262, 0.6592], ["O", 0.6799, 0.7992, 0.9648], ["Nb", 0.117, 0.4857, 0.9476], ["O", 0.8727, 0.4617, 0.8373], ["O", 0.5515, 0.6908, 0.6121], ["O", 0.3088, 0.6378, 0.9613], ["O", 0.9094, 0.3869, 0.9348], ["Nb", 0.8415, 0.8515, 0.9421], ["Nb", 0.6302, 0.9234, 0.765], ["Nb", 0.0112, 0.8285, 0.5911], ["O", 0.5975, 0.7634, 0.7536], ["Nb", 0.8192, 0.9885, 0.5934], ["O", 0.7768, 0.2196, 0.8069], ["Nb", 0.7295, 0.3459, 0.8169], ["Si", 0.3522, 0.8843, 0.798], ["O", 0.6732, 0.8538, 0.5692], ["O", 0.614, 0.0354, 0.8415], ["O", 0.7571, 0.9677, 0.7992], ["O", 0.2899, 0.5819, 0.8699], ["O", 0.3105, 0.7966, 0.8955], ["O", 0.087, 0.6744, 0.8632], ["O", 0.2702, 0.557, 0.6583]]}, "definitions": "The barrier for holes is the channel's valence edge less the insulator's, and that for electrons is the insulator's conduction edge less the channel's. By our own rule, the glass's valence edge passes over one filled level for every 20 anions, which in oxides usually puts it 0.2 to 0.7 eV under the highest, and with nitrogen can put it further. Its conduction edge passes over up to as many empty levels that are spread over fewer than ten atoms.", "run_times": ["r²SCAN and HSE06 on the channel's crystal (4 atoms): 11 s on 16 vCPUs (Intel Xeon).", "melt, quench and vibrations of the glass with PET-MAD, 6 runs (104 atoms): 1,826 to 2,383 s each on 4 vCPUs (AMD EPYC, Intel Xeon).", "r²SCAN relaxation of the glass in the DFT code, 6 runs (104 atoms): 190 to 416 s each on 16 vCPUs (AMD EPYC).", "levels of the glass in the DFT code, once with HSE06 and twice with dielectric-dependent PBE0, 6 runs (104 atoms): 345 to 528 s each on 16 vCPUs (AMD EPYC).", "melt and quench of the insulator on the channel with PET-MAD, 10 runs (291 atoms): 692 to 1,938 s each on 16 vCPUs (AMD EPYC, Intel Xeon).", "r²SCAN relaxation of the stack in the DFT code, 10 runs (381 atoms): 486 to 2,155 s each on 16 vCPUs (AMD EPYC, Intel Xeon)."]}